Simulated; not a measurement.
{"formula": "SrSe", "space_group": "Fm-3m", "property": "the electronic and static permittivities, Born charges and optical vibrations at Γ", "method": {"name": "the dielectric response, starting from the crystal as relaxed in revPBE", "program": "our DFT code", "run_in": "revPBE", "as_run": ["Our DFT code calculated the response to a field and the vibrations at Γ by perturbation theory in revPBE, for the relaxed crystal. The k-mesh may be coarse for the vibrations. It wasn't refined further, since a small error in their forces would change the static permittivity by under 4%."], "by_quantity": ["birefringence: revPBE, of the electrons alone, at long wavelengths; in size", "refractive index: revPBE, of the electrons alone, at long wavelengths"], "in_general": "Perturbation theory gives the electronic permittivity and, except in most magnets, the Born charges. Where it can't take the ground state's functional, another stands in. Harmonic vibrations give the ions' part. Against measurements, r²SCAN's electronic permittivity was typically 5% off (HSE06's 2%), at worst 31% high or 66% low, and the top frequency 3%. Across 120 crystals, r²SCAN's static permittivity was typically 4% off below 20, and 21% above. Our DFT code gives the electrons' response and force constants. A repeat uses VASP. Our own scripts take slopes where runs give only forces or Berry phases, impose symmetry and sum rules, find the modes, and apply Gonze and Lee's formulas."}, "notes": ["Our DFT code calculated the response to a field and the vibrations at Γ by perturbation theory in revPBE, for the relaxed crystal. The k-mesh may be coarse for the vibrations. It wasn't refined further, since a small error in their forces would change the static permittivity by under 4%."], "structure": {"cell": {"a": 6.362}, "sites": [["Sr", "4a", 0, 0, 0], ["Se", "4b", 0.5, 0.5, 0.5]], "relaxed_in": "revPBE", "starting_structure": "a measured one from the Crystallography Open Database"}, "values": {"electronic_permittivity": 5.02, "static_permittivity": 12.5, "refractive_index": 2.241, "birefringence": 0, "lowest_optical_vibration_at_Γ_in_cm⁻¹": 120, "highest_vibration_at_Γ_without_the_longitudinal_shift_in_cm⁻¹": 120, "highest_vibration_at_Γ_with_the_longitudinal_shift_in_cm⁻¹": 189}, "notes_on_the_results": {"notes": ["Electronic permittivity ε∞, with the ions held: 5.02. Well below the gap and above the vibrations, the mean gives a refractive index of 2.241.", "Born charges in e, as means over directions: Sr +2.41, Se −2.41.", "Static permittivity, with the ions free and the cell held: 12.5. The ions' part comes from the vibration at 120 cm⁻¹, whose kinetic energy is 53% Se and 47% Sr.", "Optical vibrations at Γ, without the longitudinal shift, in cm⁻¹: 120* (×3). Those marked * are infrared-active. With the field that a long polar wave brings, the highest frequency in any direction is 189 cm⁻¹."]}, "run_times": {"this_calculation": ["Our DFT code, revPBE DFPT Γ-point phonons, permittivity and Born charges with their ground state (2 atoms, 6×6×6 k-mesh, 6×6×6 k-mesh for the field's response in a reduced basis): 10 s on 4 vCPUs (AMD EPYC)."]}}